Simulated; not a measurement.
{"formula": "SrPt3P", "space_group": "P4/nmm", "property": "shifts of the vibrations at Γ with pressure", "method": {"name": "harmonic modes at Γ, from force constants by perturbation theory in r²SCAN, in cells with 2% less and more volume, with the shape and atoms relaxed", "program": "The DFT code, with our own scripts for the modes and their slopes", "known_error": "In our only test on a metal, Sb, the slope was nearly twice the measured one, while in 14 insulators without moments, half of 62 measured slopes, all under 10 cm⁻¹ per GPa, were met within 0.4."}, "notes": ["A Grüneisen parameter is −d ln ν/d ln V, and a slope is that times the frequency over the bulk modulus, both at zero pressure and 0 K.", "Under 50 cm⁻¹ neither a Grüneisen parameter nor a slope counts as a value, since a small error in the forces can change them much.", "In our tests, two codes' Grüneisen parameters differed by up to 0.15 for lines above 170 cm⁻¹, and mostly by up to 0.4 for those from 90 to 150, and none under 90 was compared. For a line near 90 cm⁻¹ that pressure softens fast, they were −5.9 and −4.4.", "In our tests on 20 non-magnetic metals in r²SCAN, 1.5 times the k-points along each axis changed the highest line's Grüneisen parameter by 3% or less in 18, and by 10 and 14% in the other two.", "The k-points can move a metal's low modes far: in our tests a denser mesh raised one by half in one metal, and made a large imaginary one real in another.", "The values leave out spin–orbit coupling."], "caution": "Some of these results are doubtful; see the notes after them.", "values": {"highest_mode_slope_cm-1_per_GPa": 5.0, "highest_mode_gruneisen_parameter": 1.62, "least_gruneisen_parameter_of_modes_from_50_cm-1": -0.5, "modes": [{"frequency_cm-1": 10, "symmetry": "B2u", "allowed_in": "neither Raman nor infrared", "gruneisen_parameter": null, "slope_cm-1_per_GPa": null, "kinetic_energy_and_motion": "Pt 100%"}, {"frequency_cm-1": 63, "symmetry": "A1u", "allowed_in": "neither Raman nor infrared", "gruneisen_parameter": -0.5, "slope_cm-1_per_GPa": -0.2, "kinetic_energy_and_motion": "Pt 100%"}, {"frequency_cm-1": 64, "symmetry": "Eu", "allowed_in": "infrared", "gruneisen_parameter": 2.7, "slope_cm-1_per_GPa": 1.2, "kinetic_energy_and_motion": "Pt 92%"}, {"frequency_cm-1": 70, "symmetry": "Eg", "allowed_in": "Raman", "gruneisen_parameter": 1.8, "slope_cm-1_per_GPa": 0.9, "kinetic_energy_and_motion": "Pt 79%, Sr 21%"}, {"frequency_cm-1": 91, "symmetry": "B1u", "allowed_in": "neither Raman nor infrared", "gruneisen_parameter": 2.6, "slope_cm-1_per_GPa": 1.7, "kinetic_energy_and_motion": "Pt 100%"}, {"frequency_cm-1": 99, "symmetry": "Eu", "allowed_in": "infrared", "gruneisen_parameter": 1.5, "slope_cm-1_per_GPa": 1.1, "kinetic_energy_and_motion": "Pt 93%"}, {"frequency_cm-1": 103, "symmetry": "Eu", "allowed_in": "infrared", "gruneisen_parameter": 3.9, "slope_cm-1_per_GPa": 2.9, "kinetic_energy_and_motion": "Pt 89%"}, {"frequency_cm-1": 105, "symmetry": "B1g", "allowed_in": "Raman", "gruneisen_parameter": 2.1, "slope_cm-1_per_GPa": 1.6, "kinetic_energy_and_motion": "Sr 100%"}, {"frequency_cm-1": 107, "symmetry": "A2u", "allowed_in": "infrared", "gruneisen_parameter": 2.3, "slope_cm-1_per_GPa": 1.7, "kinetic_energy_and_motion": "Sr 82%, Pt 17%"}, {"frequency_cm-1": 109, "symmetry": "B1u", "allowed_in": "neither Raman nor infrared", "gruneisen_parameter": 2.1, "slope_cm-1_per_GPa": 1.6, "kinetic_energy_and_motion": "Pt 100%"}, {"frequency_cm-1": 115, "symmetry": "A1g", "allowed_in": "Raman", "gruneisen_parameter": 2.5, "slope_cm-1_per_GPa": 2.0, "kinetic_energy_and_motion": "Pt 94%"}, {"frequency_cm-1": 143, "symmetry": "A2u", "allowed_in": "infrared", "gruneisen_parameter": 2.6, "slope_cm-1_per_GPa": 2.6, "kinetic_energy_and_motion": "Pt 92%"}, {"frequency_cm-1": 152, "symmetry": "A2u", "allowed_in": "infrared", "gruneisen_parameter": 2.6, "slope_cm-1_per_GPa": 2.8, "kinetic_energy_and_motion": "Pt 97%"}, {"frequency_cm-1": 153, "symmetry": "Eu", "allowed_in": "infrared", "gruneisen_parameter": 2.0, "slope_cm-1_per_GPa": 2.2, "kinetic_energy_and_motion": "Sr 72%, Pt 27%"}, {"frequency_cm-1": 164, "symmetry": "Eg", "allowed_in": "Raman", "gruneisen_parameter": 2.0, "slope_cm-1_per_GPa": 2.3, "kinetic_energy_and_motion": "Sr 77%, Pt 21%"}, {"frequency_cm-1": 279, "symmetry": "Eu", "allowed_in": "infrared", "gruneisen_parameter": 1.78, "slope_cm-1_per_GPa": 3.5, "kinetic_energy_and_motion": "P 82%, Pt 16%; stretches Pt–P"}, {"frequency_cm-1": 323, "symmetry": "Eg", "allowed_in": "Raman", "gruneisen_parameter": 1.21, "slope_cm-1_per_GPa": 2.8, "kinetic_energy_and_motion": "P 98%; stretches Pt–P"}, {"frequency_cm-1": 411, "symmetry": "A2u", "allowed_in": "infrared", "gruneisen_parameter": 1.62, "slope_cm-1_per_GPa": 4.8, "kinetic_energy_and_motion": "P 90%; stretches Pt–P"}, {"frequency_cm-1": 429, "symmetry": "A1g", "allowed_in": "Raman", "gruneisen_parameter": 1.62, "slope_cm-1_per_GPa": 5.0, "kinetic_energy_and_motion": "P 94%; stretches Pt–P"}], "bulk_modulus_GPa": 140, "percent_change_of_axes_for_1_percent_of_volume": {"a": 0.4, "c": 0.2}}, "structure": {"origin_choice": 2, "cell": {"a": 5.834, "c": 5.416}, "sites": [["Sr", "2a", 0.75, 0.25, 0], ["Pt", "2c", 0.25, 0.25, 0.1367], ["Pt", "4e", 0, 0, 0.5], ["P", "2c", 0.25, 0.25, 0.724]], "relaxed_in": "r²SCAN", "starting_structure": "a calculated one from the Materials Cloud three-dimensional crystals database, as copied in the data set Massive Atomic Diversity"}, "ground_state": {"method": "r²SCAN", "program": "dft", "energy_above_hull_meV_per_atom": 0, "magnetic_order": "none"}, "notes_on_the_results": {"notes": ["In frozen waves, with the same functional and other k-points, the mode nearest to the one at 10 cm⁻¹ lies at 11i, so that frequency is doubtful.", "The line at 10 cm⁻¹ would turn imaginary within the range of volume, so its slope holds only close to the relaxed crystal.", "If it's really a metal, free electrons largely hide the infrared lines.", "The lowest frequency is too near zero to tell whether the crystal would distort, since for such a vibration a real one under 20 cm⁻¹ can't be told from an imaginary one.", "Its harmonic spectrum, by frozen waves, has a mode of 17i cm⁻¹ at A, so the crystal may distort at 0 K, and all of this is for the undistorted structure."]}, "run_times": {"this_property": ["r²SCAN relaxation in a fixed cell, 5 runs (10 atoms, 490 k-points): from 8 s (2 steps) to 14 s (3 steps) on 16 vCPUs (AMD EPYC), summing to 60 s.", "r²SCAN DFPT Γ-point phonons with their ground state, 3 runs (10 atoms, 490 k-points): 12 to 14 min each on 16 vCPUs (AMD EPYC), summing to 41 min.", "Together these used 11 vCPU-hours."]}}